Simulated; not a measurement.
{"formula": "Y3Rh9Sn3Ge2", "space_group": "P-62m", "property": "relaxed structure and formation energy", "method": {"name": "r²SCAN", "program": "dft", "known_error": "On alloys and other crystals with few anions or none in our tests, it missed measured formation enthalpies by 0.05 eV per atom and volumes by 1.5% on average. Its competing phases and elements may have used any of our builds. Put on one zero, their energies agreed within 0.13 meV per atom in nine of ten, but about one magnetic run in fifty ended in another state."}, "notes": ["A learned potential took the relaxation's first steps, and DFT finished it. No distortion of lower symmetry was looked for, except any that an order of spins or orbitals brings, so the crystal may be unstable against one.", "The values with spin–orbit coupling rest on a further run, with no atom moved. All the others leave it out.", "The hull is built from a list of measured and predicted phases of these elements, in the same method. Most of those were relaxed by a learned potential and then loosely by DFT, which in a few left the potential's cell as it was.", "In our tests the cohesive energies of 22 transition metals missed by 0.4 eV per atom on average, and a compound carries its elements' errors in proportion.", "The states at the Fermi level are averaged over about 0.1 eV.", "A label such as Rh1 counts that element's sites, in the structure's order.", "The formation energy is relative to hcp Y (ferromagnetic in r²SCAN, unlike the real metal; the moments lower that metal by about 40 meV per Y atom), fcc Rh, grey Sn and diamond Ge.", "Our list of phases has no other structure of this formula, so none was compared.", "r²SCAN puts grey tin, the reference for Sn, about 0.1 eV per atom too far below white tin, the metal (against the real difference in Mehl et al., arXiv:2010.07168). So a metal's formation energy can be about 0.1 eV too high for each Sn atom, as our fit to measured intermetallics also finds, with a wide scatter. That changes its energy above the hull only where elemental Sn is a competing phase."], "structure": {"cell": {"a": 9.744, "c": 3.557}, "sites": [["Y", "3f", 0.3972, 0, 0], ["Rh", "3g", 0.163, 0, 0.5], ["Rh", "6k", 0.181, 0.7033, 0.5], ["Sn", "3f", 0.7611, 0, 0], ["Ge", "2c", "1/3", "2/3", 0]], "relaxed_in": "r²SCAN", "before_relaxation": {"source": "a guess, made by putting other elements into another crystal's structure, and relaxing or resizing it with learned potentials", "space_group": "P-62m", "cell": {"a": 9.705, "c": 3.578}, "sites": [["Y", "3f", 0.4002, 0, 0], ["Rh", "3g", 0.1658, 0, 0.5], ["Rh", "6k", 0.181, 0.7046, 0.5], ["Sn", "3f", 0.7643, 0, 0], ["Ge", "2c", "1/3", "2/3", 0]]}}, "values": {"formation_energy_eV_per_atom": -0.839, "energy_above_hull_meV_per_atom": 0, "cohesive_energy_eV_per_atom": 5.48, "band_gap_eV": 0.0, "states_at_fermi_level_per_eV_per_atom": 0.19, "unenhanced_sommerfeld_coefficient_mJ_per_K2_per_mol_of_atoms": 0.45, "density_g_per_cm3": 9.62, "volume_Å3_per_atom": 17.2, "magnetic_order": "none", "formation_energy_with_spin_orbit_eV_per_atom": -0.835, "band_gap_with_spin_orbit_eV": 0.0, "states_at_fermi_level_with_spin_orbit_per_eV_per_atom": 0.19, "dimensions_of_bonding": 3, "is_polar": false, "nearest_neighbours_Å": {"Rh–Ge": 2.45, "Rh–Sn": 2.72, "Y–Rh": 2.89}, "neighbours": {"Y": "10 Rh (2 at 2.89, 4 at 3.14 and 4 at 3.15 Å), 2 Ge at 2.99 Å, 3 Sn (2 at 3.37 and 1 at 3.55 Å) and 2 Y at 3.56 Å", "Rh1": "4 Sn at 2.72 Å, 4 Rh (2 at 2.75 and 2 at 2.98 Å) and 2 Y at 2.89 Å", "Rh2": "2 Ge at 2.45 Å (93° apart), 2 Sn at 2.75 Å, 4 Rh (2 at 2.93, 1 at 2.98 and 1 at 3.05 Å) and 4 Y (2 at 3.14 and 2 at 3.15 Å)", "Sn": "8 Rh (4 at 2.72 and 4 at 2.75 Å) and 2 Y at 3.37 Å [1 more Y at 3.55 Å]", "Ge": "6 Rh at 2.45 Å and 3 Y at 2.99 Å"}, "shortest_distances_of_other_pairs_Å": {"Sn–Sn": 3.56, "Ge–Ge": 3.56, "Sn–Ge": 3.79}, "lowest_mixture_of_other_formulas": [{"formula": "YRh4Sn2", "space_group": "Pnma", "share_of_atoms": 0.463, "formation_energy_eV_per_atom": -0.653, "structure_is_by_analogy": true}, {"formula": "Y3Rh7Ge4", "space_group": "C2/m", "share_of_atoms": 0.309, "formation_energy_eV_per_atom": -0.919, "structure_is_from": "Alexandria"}, {"formula": "Y4Rh7Sn6", "space_group": "Im-3m", "share_of_atoms": 0.125, "formation_energy_eV_per_atom": -0.865, "structure_is_by_analogy": true}, {"formula": "YRh4Ge2", "space_group": "Pnma", "share_of_atoms": 0.103, "formation_energy_eV_per_atom": -0.792, "structure_is_from": "the Materials Project"}], "energy_above_that_mixture_meV_per_atom": -62}, "notes_on_the_results": {"notes": ["The relaxed crystal is itself among the listed phases, one built by analogy with a form of Ho₃Rh₉Sn₃Si₂.", "No lower state came from starting with parallel spins.", "Its electrons could fill whole bands, but these overlap the next by at least 1.69 eV."]}, "run_times": {"relaxation_and_ground_state": ["The learned potential PET-MAD, first guess at the structure, which DFT may not use (17 atoms): 15 s on 4 vCPUs (AMD EPYC).", "r²SCAN single point, 5 runs (17 atoms): from 13 s (160 k-points, light settings) to 31 s (160 k-points, spin-polarised, light settings) on 4 vCPUs (AMD EPYC), summing to 2.1 min.", "r²SCAN relaxation (17 atoms, 176 k-points, 6 steps): 27 s on 16 vCPUs (Intel Xeon).", "r²SCAN single point with band energies (17 atoms, 176 k-points, bands at 100 k-points): 46 s on 16 vCPUs (Intel Xeon).", "r²SCAN single point with density of states (17 atoms, 72 k-points, 576-point k-mesh for the density of states): 22 s on 16 vCPUs (Intel Xeon).", "r²SCAN+SOC single point with density of states (17 atoms, 72 k-points, 576-point k-mesh for the density of states): 37 s on 16 vCPUs (AMD EPYC).", "Together these used 45 vCPU-minutes."]}}